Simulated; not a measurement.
{"material": "amorphous SiO₂/largely crystalline HfO₂ with an oxide layer of Nd, at 3.6×10¹⁴ cations/cm²", "family": "thinner and thicker dipole layers between amorphous silica and largely crystalline hafnia", "design": {"dopant": "Nd", "codopant": null, "share": 50, "cations": 4}, "added_cations_1e14_per_cm2": {"Nd": 3.63}, "method": "Learned potentials made this structure. NEP89 quenched the two films, and PET-MAD relaxed them, and then, with every mass set to 25 u, melted the middle of the stack at 5000 K, held it at 3200 K for 4.5 ps, cooled it to 1400 K in 9 ps and then to 100 K, and relaxed it. r²SCAN in our DFT code at 500 eV (PAW, Γ point, dipole correction) then relaxed it for up to 12 steps, towards 0.12 eV/Å. Atoms tagged 0 stayed where the potentials put them, and those tagged 2 moved as one body. The undoped stacks' and crystalline oxides' values were calculated beforehand in our DFT code, with the same PAW files. A threshold shift is the vacuum step of a blank, which is the same stack with a layer of HfO₂, less this stack's. The learned potential is poor for open 4f shells, so it melted La in place of Nd, and only the DFT relaxation tells the two apart. There Nd is trivalent, with its 4f electrons held in the core, so their levels are left out of the gap. The blank's layer has as many cations as this one. What HSE06 adds to the blank is taken from a blank with eight. No cell was tested for whether bonds still join the silica to the hafnia.", "check_against_measurements": "At this dose the method failed its check. With La, Al and Y, mean shifts from the blank were 0.165 V off, where predicting no shift gives 0.166, though the three came out in the measured order. From the stack with no layer, which wasn't the check's zero, they were 0.05 V off. The measured values were interpolated or scaled from other doses, and the other elements and quantities are unchecked at this one. No measured shift was compared for Nd.", "limits": "There is no silicon channel, gate metal or fixed charge, and the layer was put at the interface by hand. The potentials have no explicit long-range electrostatics. PET-MAD's energies favour large dipoles more than r²SCAN's do, so it probably exaggerates differences between layers. The slab's free faces can set its gap. The melt's height is fixed by an assumed volume for each oxide, which the added thickness mostly repeats.", "note": "This is one small glass. Its step scatters from glass to glass by 0.6 to 1.2 V, depending on the layer, so only the mean of many is a prediction. A state's shares are as our DFT code divides it among the atoms, and another division would give other shares.", "caution": "Some of these results are doubtful; see the notes after them.", "zero_of_the_shifts": "The blank only adds HfO₂ to HfO₂, which should shift nothing, yet its vacuum step lies 0.21 ± 0.05 V from that of the stack with no layer, for an unknown cause. So the zero of these shifts is unsure by about that much, and those from the blank were mostly more negative than the measured ones.", "threshold_shift_of_all_cells_V": {"mean": -0.3, "standard_error": 0.073, "cells": 127, "mean_from_the_stack_with_no_layer": -0.086}, "r2SCAN": {"vacuum_step_hafnia_less_silica_eV": -1.573, "slab_gap_eV": 3.912, "highest_filled_state_shares": {"Si": 0.03, "O": 0.92, "Hf": 0.01, "Nd": 0.04}, "lowest_empty_state_shares": {"Si": 0.0, "O": 0.4, "Hf": 0.6, "Nd": 0.0}, "threshold_shift_V": 0.341, "largest_force_left_eV_per_angstrom": 0.138, "dopants": {"Nd": {"effective_coordination_number": 4.78, "oxygen_bond_angstrom": 2.337, "share_of_its_oxygens_on_Si": 0.47, "share_of_its_oxygens_on_Hf": 0.58}}, "Si_O_Si_bridges": 44, "oxygens_on_one_Si": 8, "O_O_bonds": 0}, "structure_from_the_learned_potentials": {"cell_angstrom": [10.5, 10.5, 28.0], "elements": "Si Si O O Si O Si O Si Si O O O O O O Si O O Si O O Si O O O O O Si O O O O Si O O Si Si O O Si O Si Si O O Si Si O O O O O O Si O O O O O O O Si O O Si O Si Si O O Si O O O Hf Hf O Hf Hf O Hf Hf O O O O O O Hf O O O O O O O O O Hf Hf O O O Hf Hf O O O Hf O O O O Hf O Hf O O Hf Hf O Hf Hf Hf Hf O O O O O Hf O Hf O O O O O Hf O O O Hf O Nd Nd O Nd O Nd O O O", "tags": "1010111100011110001000011011000000011001111000111010100111000110000100011122122211121221221112212221211211121222212111221211212111222211212111221111111111", "positions_angstrom": [[10.369, 3.811, 11.62], [3.743, 7.962, 6.217], [10.13, 7.708, 13.168], [6.683, 7.696, 8.112], [9.579, 6.673, 12.107], [1.283, 7.856, 9.531], [7.116, 10.101, 11.737], [2.71, 5.616, 9.257], [7.82, 4.75, 7.27], [2.595, 2.684, 7.546], [5.491, 1.182, 6.383], [3.189, 0.382, 13.074], [5.622, 7.269, 13.296], [5.885, 0.232, 12.702], [6.474, 9.966, 10.254], [7.615, 5.301, 8.788], [2.109, 6.927, 8.526], [10.08, 1.79, 8.383], [6.246, 6.763, 10.584], [6.416, 6.373, 8.996], [4.412, 10.348, 8.345], [3.906, 3.559, 7.866], [4.159, 0.345, 6.809], [10.114, 9.468, 10.589], [7.422, 8.601, 12.211], [9.396, 4.462, 7.106], [6.03, 4.496, 12.732], [4.314, 0.811, 10.679], [6.806, 7.455, 6.5], [1.114, 6.364, 7.394], [6.284, 1.548, 8.88], [2.072, 2.208, 8.982], [2.573, 7.153, 5.365], [4.028, 4.717, 8.986], [5.128, 5.672, 8.334], [0.088, 3.742, 10.011], [10.19, 8.177, 9.64], [6.64, 1.864, 7.314], [7.368, 5.939, 6.244], [1.075, 3.092, 12.396], [1.833, 0.483, 13.99], [3.508, 4.889, 13.02], [10.097, 0.196, 11.636], [9.496, 8.738, 6.572], [3.752, 9.564, 5.917], [1.523, 3.654, 6.873], [4.442, 0.989, 12.271], [0.558, 2.272, 9.534], [4.467, 4.178, 10.475], [0.493, 5.216, 5.177], [0.167, 0.397, 17.028], [6.892, 3.44, 7.037], [0.077, 5.382, 12.108], [9.544, 8.254, 8.133], [1.056, 6.641, 5.802], [9.438, 7.052, 10.518], [0.448, 0.161, 13.054], [0.342, 1.308, 10.778], [3.296, 7.754, 7.781], [2.926, 1.389, 6.656], [8.011, 1.134, 6.917], [8.493, 0.439, 11.904], [4.579, 4.085, 12.116], [10.473, 7.84, 5.62], [5.292, 7.533, 5.884], [9.605, 1.288, 6.889], [10.063, 10.273, 6.507], [5.359, 0.396, 9.526], [0.107, 3.94, 6.169], [7.954, 8.522, 6.03], [10.096, 2.412, 5.78], [6.716, 7.105, 12.126], [7.036, 5.298, 15.096], [0.5, 9.297, 19.275], [1.901, 3.973, 21.006], [8.621, 0.472, 22.388], [7.014, 2.438, 16.868], [4.62, 7.477, 20.813], [3.374, 0.474, 22.398], [6.035, 2.223, 21.287], [5.517, 3.789, 16.865], [3.753, 7.768, 18.759], [9.78, 3.671, 18.672], [9.872, 3.976, 20.802], [0.527, 2.102, 19.089], [9.871, 0.475, 20.806], [4.67, 2.227, 22.764], [8.278, 9.988, 14.973], [4.62, 0.478, 20.81], [0.788, 5.724, 21.288], [1.748, 1.865, 14.939], [7.483, 7.602, 16.29], [7.414, 2.51, 14.962], [9.869, 7.475, 20.803], [1.9, 7.476, 21.008], [8.626, 8.997, 18.372], [9.918, 2.226, 22.762], [7.478, 9.225, 22.812], [7.478, 5.72, 22.817], [4.744, 0.526, 18.588], [6.035, 9.224, 21.29], [10.405, 6.804, 16.636], [8.041, 6.159, 12.496], [2.228, 2.224, 22.823], [10.199, 7.532, 18.653], [9.622, 0.248, 18.704], [3.313, 1.833, 17.882], [2.229, 9.224, 22.822], [5.004, 7.543, 17.252], [3.373, 7.474, 22.399], [7.15, 0.474, 20.996], [4.62, 3.981, 20.812], [1.9, 0.474, 21.009], [3.274, 5.325, 18.528], [0.787, 2.224, 21.291], [5.758, 2.319, 19.159], [7.812, 4.011, 13.693], [5.935, 5.81, 19.159], [9.919, 9.22, 22.762], [8.624, 7.47, 22.389], [8.575, 5.797, 16.239], [7.477, 2.221, 22.811], [1.548, 1.81, 17.034], [6.915, 7.64, 18.222], [0.786, 9.223, 21.291], [1.699, 5.629, 17.35], [7.15, 3.974, 20.997], [5.893, 9.178, 19.19], [8.485, 6.382, 18.4], [4.481, 2.533, 12.599], [7.147, 7.472, 21.004], [3.373, 3.974, 22.398], [9.919, 5.721, 22.759], [8.623, 3.971, 22.387], [0.389, 5.52, 19.114], [1.868, 7.472, 18.091], [4.67, 5.725, 22.774], [8.489, 1.915, 18.38], [2.227, 5.724, 22.818], [4.874, 4.181, 18.68], [3.347, 9.633, 18.611], [8.378, 4.077, 17.278], [4.672, 9.226, 22.768], [6.033, 5.722, 21.295], [2.658, 5.556, 15.668], [6.346, 9.472, 15.086], [1.33, 4.352, 14.139], [1.848, 9.775, 15.023], [4.861, 5.737, 14.858], [9.497, 4.788, 14.706], [10.234, 8.928, 15.104], [5.972, 0.637, 16.952], [0.747, 3.718, 17.093], [8.92, 3.362, 12.156]]}, "structure_after_r2SCAN": {"cell_angstrom": [10.5, 10.5, 28.0], "elements": "Si Si O O Si O Si O Si Si O O O O O O Si O O Si O O Si O O O O O Si O O O O Si O O Si Si O O Si O Si Si O O Si Si O O O O O O Si O O O O O O O Si O O Si O Si Si O O Si O O O Hf Hf O Hf Hf O Hf Hf O O O O O O Hf O O O O O O O O O Hf Hf O O O Hf Hf O O O Hf O O O O Hf O Hf O O Hf Hf O Hf Hf Hf Hf O O O O O Hf O Hf O O O O O Hf O O O Hf O Nd Nd O Nd O Nd O O O", "tags": "1010111100011110001000011011000000011001111000111010100111000110000100011122122211121221221112212221211211121222212111221211212111222211212111221111111111", "positions_angstrom": [[10.383, 3.859, 11.468], [3.743, 7.962, 6.217], [10.19, 7.714, 13.102], [6.683, 7.696, 8.112], [9.56, 6.699, 12.067], [1.274, 7.841, 9.539], [7.095, 10.06, 11.706], [2.717, 5.626, 9.259], [7.82, 4.75, 7.27], [2.595, 2.684, 7.546], [5.491, 1.182, 6.383], [3.156, 0.455, 13.011], [5.594, 7.274, 13.313], [5.856, 0.167, 12.683], [6.458, 9.942, 10.228], [7.615, 5.301, 8.788], [2.109, 6.927, 8.526], [10.08, 1.79, 8.383], [6.21, 6.767, 10.576], [6.416, 6.373, 8.996], [4.412, 10.348, 8.345], [3.906, 3.559, 7.866], [4.159, 0.345, 6.809], [10.131, 9.486, 10.557], [7.368, 8.568, 12.208], [9.396, 4.462, 7.106], [6.048, 4.612, 12.474], [4.329, 0.848, 10.668], [6.806, 7.455, 6.5], [1.114, 6.364, 7.394], [6.284, 1.548, 8.88], [2.072, 2.208, 8.982], [2.573, 7.153, 5.365], [4.028, 4.717, 8.986], [5.128, 5.672, 8.334], [0.107, 3.797, 9.867], [10.187, 8.182, 9.627], [6.64, 1.864, 7.314], [7.368, 5.939, 6.244], [1.131, 3.163, 12.194], [1.797, 0.716, 13.866], [3.507, 4.866, 12.994], [10.069, 0.205, 11.596], [9.496, 8.738, 6.572], [3.752, 9.564, 5.917], [1.523, 3.654, 6.873], [4.468, 1.015, 12.255], [0.561, 2.292, 9.511], [4.407, 4.108, 10.442], [0.493, 5.216, 5.177], [-0.12, 0.223, 16.763], [6.892, 3.44, 7.037], [0.061, 5.414, 12.008], [9.544, 8.254, 8.133], [1.056, 6.641, 5.802], [9.376, 7.093, 10.491], [0.457, 0.151, 13.015], [0.28, 1.348, 10.761], [3.296, 7.754, 7.781], [2.926, 1.389, 6.656], [8.011, 1.134, 6.917], [8.465, 0.408, 11.882], [4.573, 4.09, 12.065], [10.473, 7.84, 5.62], [5.292, 7.533, 5.884], [9.605, 1.288, 6.889], [10.063, 10.273, 6.507], [5.358, 0.401, 9.516], [0.107, 3.94, 6.169], [7.954, 8.522, 6.03], [10.096, 2.412, 5.78], [6.671, 7.046, 12.126], [6.889, 5.034, 14.907], [0.248, 9.071, 18.956], [1.635, 3.71, 20.696], [8.354, 0.209, 22.077], [6.867, 2.281, 16.518], [4.353, 7.215, 20.502], [3.108, 0.211, 22.087], [5.768, 1.961, 20.977], [5.336, 3.593, 16.559], [3.496, 7.637, 18.463], [9.61, 3.394, 18.343], [9.605, 3.713, 20.491], [0.308, 1.816, 18.808], [9.604, 0.212, 20.495], [4.404, 1.964, 22.453], [8.396, 9.776, 14.863], [4.353, 0.215, 20.499], [0.521, 5.461, 20.977], [1.635, 2.142, 14.676], [7.129, 7.354, 16.043], [7.326, 2.312, 14.633], [9.602, 7.212, 20.492], [1.634, 7.213, 20.697], [8.325, 8.755, 18.137], [9.652, 1.964, 22.451], [7.212, 8.962, 22.501], [7.211, 5.457, 22.506], [4.559, 0.324, 18.219], [5.768, 8.961, 20.979], [10.174, 6.78, 16.323], [8.042, 6.179, 12.498], [1.961, 1.961, 22.512], [9.944, 7.316, 18.349], [9.336, 0.012, 18.415], [3.171, 1.74, 17.624], [1.962, 8.962, 22.512], [4.694, 7.2, 16.968], [3.106, 7.211, 22.089], [6.883, 0.211, 20.686], [4.354, 3.719, 20.502], [1.633, 0.211, 20.699], [3.039, 5.056, 18.364], [0.521, 1.961, 20.981], [5.559, 2.061, 18.862], [7.737, 3.886, 13.456], [5.716, 5.502, 18.858], [9.653, 8.957, 22.452], [8.357, 7.208, 22.078], [8.414, 5.643, 15.971], [7.21, 1.959, 22.5], [1.425, 1.492, 16.693], [6.64, 7.342, 17.973], [0.52, 8.96, 20.98], [1.544, 5.363, 17.182], [6.884, 3.711, 20.687], [5.566, 8.903, 18.869], [8.252, 6.147, 18.077], [4.625, 2.546, 12.617], [6.88, 7.209, 20.693], [3.106, 3.711, 22.088], [9.652, 5.458, 22.448], [8.356, 3.708, 22.076], [0.121, 5.296, 18.813], [1.639, 7.244, 17.847], [4.403, 5.462, 22.463], [8.253, 1.698, 18.075], [1.96, 5.462, 22.508], [4.616, 3.868, 18.368], [3.106, 9.49, 18.112], [8.259, 3.854, 16.938], [4.405, 8.964, 22.458], [5.766, 5.459, 20.984], [2.545, 5.477, 15.532], [6.4, 9.276, 14.856], [1.234, 4.421, 13.968], [1.861, 10.291, 15.196], [4.768, 5.732, 14.834], [9.394, 4.663, 14.471], [10.364, 8.922, 15.007], [5.803, 0.432, 16.596], [0.613, 3.477, 16.847], [8.924, 3.368, 11.93]]}, "notes_on_the_results": {"known_limit": "Where our DFT code holds a lanthanide's 4f shell in the core, it uses pslibrary's PAW files with an added f projector. That projector was set by agreement with VASP, so a repeat in VASP isn't wholly independent. "}, "run_times": ["melt and quench of 2 cells with the learned potential PET-MAD, 64 runs (154 atoms): 2,499 to 5,071 s each on 4 vCPUs (AMD EPYC, Intel Xeon).", "r²SCAN relaxation in our DFT code, 127 runs (154 atoms): 107 to 627 s each on 16 vCPUs (AMD EPYC, Intel Xeon).", "HSE06 single point in our DFT code, 4 runs (154 atoms): 523 to 857 s each on 16 vCPUs (AMD EPYC, Intel Xeon)."]}